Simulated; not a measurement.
{"formula": "LaGeBO5", "space_group": "P3_1", "property": "shifts of the vibrations at Γ with pressure", "method": {"name": "harmonic modes at Γ, from force constants by perturbation theory in r²SCAN, in cells with 2% less and more volume, with the shape and atoms relaxed", "program": "The DFT code, with our own scripts for the modes and their slopes", "known_error": "In our tests on 14 insulators without moments, half of 62 measured slopes, all under 10 cm⁻¹ per GPa, were met within 0.4, and nine in ten within 1.1."}, "notes": ["A Grüneisen parameter is −d ln ν/d ln V, and a slope is that times the frequency over the bulk modulus, both at zero pressure and 0 K.", "In our tests, two codes' Grüneisen parameters differed by up to 0.15 for lines above 170 cm⁻¹, and mostly by up to 0.4 for those from 90 to 150, and none under 90 was compared. For a line near 90 cm⁻¹ that pressure softens fast, they were −5.9 and −4.4.", "Polar modes are taken at their transverse frequencies.", "The remaining notes are on the crystal's structure and ground state.", "The gap in r²SCAN is typically 20 to 30% too narrow, by our tests."], "values": {"highest_mode_slope_cm-1_per_GPa": 4.6, "highest_mode_gruneisen_parameter": 0.59, "least_gruneisen_parameter_of_modes_from_50_cm-1": -1.9, "modes": [{"frequency_cm-1": 87, "symmetry": "A", "allowed_in": "Raman and infrared", "gruneisen_parameter": 0.0, "slope_cm-1_per_GPa": 0.0, "kinetic_energy_and_motion": "La 72%, O 21%"}, {"frequency_cm-1": 90, "symmetry": "E", "allowed_in": "Raman and infrared", "gruneisen_parameter": -0.3, "slope_cm-1_per_GPa": -0.2, "kinetic_energy_and_motion": "La 52%, O 30%, Ge 16%"}, {"frequency_cm-1": 92, "symmetry": "A", "allowed_in": "Raman and infrared", "gruneisen_parameter": -1.9, "slope_cm-1_per_GPa": -1.3, "kinetic_energy_and_motion": "Ge 52%, O 31%, La 16%"}, {"frequency_cm-1": 107, "symmetry": "E", "allowed_in": "Raman and infrared", "gruneisen_parameter": 0.4, "slope_cm-1_per_GPa": 0.3, "kinetic_energy_and_motion": "La 61%, O 32%"}, {"frequency_cm-1": 115, "symmetry": "A", "allowed_in": "Raman and infrared", "gruneisen_parameter": 0.3, "slope_cm-1_per_GPa": 0.3, "kinetic_energy_and_motion": "O 50%, La 47%"}, {"frequency_cm-1": 121, "symmetry": "E", "allowed_in": "Raman and infrared", "gruneisen_parameter": 1.6, "slope_cm-1_per_GPa": 1.4, "kinetic_energy_and_motion": "La 56%, O 31%"}, {"frequency_cm-1": 145, "symmetry": "A", "allowed_in": "Raman and infrared", "gruneisen_parameter": -0.1, "slope_cm-1_per_GPa": -0.1, "kinetic_energy_and_motion": "O 71%, La 19%"}, {"frequency_cm-1": 160, "symmetry": "E", "allowed_in": "Raman and infrared", "gruneisen_parameter": 0.0, "slope_cm-1_per_GPa": 0.0, "kinetic_energy_and_motion": "O 57%, La 34%"}, {"frequency_cm-1": 169, "symmetry": "A", "allowed_in": "Raman and infrared", "gruneisen_parameter": 2.2, "slope_cm-1_per_GPa": 2.6, "kinetic_energy_and_motion": "La 48%, O 34%, Ge 16%"}, {"frequency_cm-1": 177, "symmetry": "A", "allowed_in": "Raman and infrared", "gruneisen_parameter": 3.47, "slope_cm-1_per_GPa": 4.3, "kinetic_energy_and_motion": "O 46%, La 40%"}, {"frequency_cm-1": 180, "symmetry": "E", "allowed_in": "Raman and infrared", "gruneisen_parameter": 2.27, "slope_cm-1_per_GPa": 2.9, "kinetic_energy_and_motion": "O 51%, La 26%, Ge 21%"}, {"frequency_cm-1": 201, "symmetry": "E", "allowed_in": "Raman and infrared", "gruneisen_parameter": 0.47, "slope_cm-1_per_GPa": 0.7, "kinetic_energy_and_motion": "O 59%, Ge 29%"}, {"frequency_cm-1": 212, "symmetry": "A", "allowed_in": "Raman and infrared", "gruneisen_parameter": -0.39, "slope_cm-1_per_GPa": -0.6, "kinetic_energy_and_motion": "O 86%"}, {"frequency_cm-1": 229, "symmetry": "E", "allowed_in": "Raman and infrared", "gruneisen_parameter": 1.3, "slope_cm-1_per_GPa": 2.1, "kinetic_energy_and_motion": "Ge 48%, O 43%"}, {"frequency_cm-1": 253, "symmetry": "E", "allowed_in": "Raman and infrared", "gruneisen_parameter": 0.32, "slope_cm-1_per_GPa": 0.6, "kinetic_energy_and_motion": "O 68%, Ge 25%"}, {"frequency_cm-1": 267, "symmetry": "A", "allowed_in": "Raman and infrared", "gruneisen_parameter": 0.21, "slope_cm-1_per_GPa": 0.4, "kinetic_energy_and_motion": "Ge 68%, O 31%"}, {"frequency_cm-1": 293, "symmetry": "E", "allowed_in": "Raman and infrared", "gruneisen_parameter": 0.26, "slope_cm-1_per_GPa": 0.5, "kinetic_energy_and_motion": "O 63%, Ge 32%"}, {"frequency_cm-1": 295, "symmetry": "A", "allowed_in": "Raman and infrared", "gruneisen_parameter": 1.46, "slope_cm-1_per_GPa": 3.0, "kinetic_energy_and_motion": "O 96%"}, {"frequency_cm-1": 302, "symmetry": "A", "allowed_in": "Raman and infrared", "gruneisen_parameter": 0.62, "slope_cm-1_per_GPa": 1.3, "kinetic_energy_and_motion": "O 84%"}, {"frequency_cm-1": 318, "symmetry": "A", "allowed_in": "Raman and infrared", "gruneisen_parameter": 0.53, "slope_cm-1_per_GPa": 1.2, "kinetic_energy_and_motion": "O 86%"}, {"frequency_cm-1": 329, "symmetry": "E", "allowed_in": "Raman and infrared", "gruneisen_parameter": 0.84, "slope_cm-1_per_GPa": 1.9, "kinetic_energy_and_motion": "O 92%"}, {"frequency_cm-1": 360, "symmetry": "A", "allowed_in": "Raman and infrared", "gruneisen_parameter": 1.09, "slope_cm-1_per_GPa": 2.8, "kinetic_energy_and_motion": "O 69%, Ge 25%"}, {"frequency_cm-1": 378, "symmetry": "E", "allowed_in": "Raman and infrared", "gruneisen_parameter": 1.04, "slope_cm-1_per_GPa": 2.8, "kinetic_energy_and_motion": "O 89%"}, {"frequency_cm-1": 381, "symmetry": "A", "allowed_in": "Raman and infrared", "gruneisen_parameter": 1.09, "slope_cm-1_per_GPa": 2.9, "kinetic_energy_and_motion": "O 92%"}, {"frequency_cm-1": 414, "symmetry": "E", "allowed_in": "Raman and infrared", "gruneisen_parameter": 1.18, "slope_cm-1_per_GPa": 3.4, "kinetic_energy_and_motion": "O 89%"}, {"frequency_cm-1": 449, "symmetry": "E", "allowed_in": "Raman and infrared", "gruneisen_parameter": 0.78, "slope_cm-1_per_GPa": 2.5, "kinetic_energy_and_motion": "O 83%"}, {"frequency_cm-1": 495, "symmetry": "E", "allowed_in": "Raman and infrared", "gruneisen_parameter": 0.74, "slope_cm-1_per_GPa": 2.6, "kinetic_energy_and_motion": "O 92%"}, {"frequency_cm-1": 502, "symmetry": "A", "allowed_in": "Raman and infrared", "gruneisen_parameter": 0.43, "slope_cm-1_per_GPa": 1.5, "kinetic_energy_and_motion": "O 89%"}, {"frequency_cm-1": 547, "symmetry": "A", "allowed_in": "Raman and infrared", "gruneisen_parameter": 0.54, "slope_cm-1_per_GPa": 2.1, "kinetic_energy_and_motion": "O 65%, B 26%"}, {"frequency_cm-1": 614, "symmetry": "E", "allowed_in": "Raman and infrared", "gruneisen_parameter": 0.81, "slope_cm-1_per_GPa": 3.5, "kinetic_energy_and_motion": "O 91%"}, {"frequency_cm-1": 627, "symmetry": "A", "allowed_in": "Raman and infrared", "gruneisen_parameter": 0.57, "slope_cm-1_per_GPa": 2.5, "kinetic_energy_and_motion": "O 95%"}, {"frequency_cm-1": 693, "symmetry": "E", "allowed_in": "Raman and infrared", "gruneisen_parameter": 0.73, "slope_cm-1_per_GPa": 3.6, "kinetic_energy_and_motion": "O 77%"}, {"frequency_cm-1": 721, "symmetry": "E", "allowed_in": "Raman and infrared", "gruneisen_parameter": 0.61, "slope_cm-1_per_GPa": 3.1, "kinetic_energy_and_motion": "O 63%, B 31%"}, {"frequency_cm-1": 730, "symmetry": "A", "allowed_in": "Raman and infrared", "gruneisen_parameter": 0.68, "slope_cm-1_per_GPa": 3.5, "kinetic_energy_and_motion": "O 82%"}, {"frequency_cm-1": 772, "symmetry": "E", "allowed_in": "Raman and infrared", "gruneisen_parameter": 0.85, "slope_cm-1_per_GPa": 4.6, "kinetic_energy_and_motion": "O 81%"}, {"frequency_cm-1": 789, "symmetry": "A", "allowed_in": "Raman and infrared", "gruneisen_parameter": 0.88, "slope_cm-1_per_GPa": 4.9, "kinetic_energy_and_motion": "O 77%"}, {"frequency_cm-1": 795, "symmetry": "A", "allowed_in": "Raman and infrared", "gruneisen_parameter": 0.92, "slope_cm-1_per_GPa": 5.1, "kinetic_energy_and_motion": "O 77%"}, {"frequency_cm-1": 814, "symmetry": "E", "allowed_in": "Raman and infrared", "gruneisen_parameter": 0.98, "slope_cm-1_per_GPa": 5.6, "kinetic_energy_and_motion": "O 75%, Ge 15%"}, {"frequency_cm-1": 842, "symmetry": "A", "allowed_in": "Raman and infrared", "gruneisen_parameter": 0.91, "slope_cm-1_per_GPa": 5.4, "kinetic_energy_and_motion": "B 52%, O 44%; stretches B–O"}, {"frequency_cm-1": 854, "symmetry": "E", "allowed_in": "Raman and infrared", "gruneisen_parameter": 1.14, "slope_cm-1_per_GPa": 6.9, "kinetic_energy_and_motion": "O 77%, B 18%; stretches B–O"}, {"frequency_cm-1": 860, "symmetry": "A", "allowed_in": "Raman and infrared", "gruneisen_parameter": 0.77, "slope_cm-1_per_GPa": 4.7, "kinetic_energy_and_motion": "O 68%, B 30%"}, {"frequency_cm-1": 915, "symmetry": "E", "allowed_in": "Raman and infrared", "gruneisen_parameter": 0.8, "slope_cm-1_per_GPa": 5.2, "kinetic_energy_and_motion": "O 52%, B 47%; stretches B–O"}, {"frequency_cm-1": 942, "symmetry": "A", "allowed_in": "Raman and infrared", "gruneisen_parameter": 0.94, "slope_cm-1_per_GPa": 6.2, "kinetic_energy_and_motion": "B 51%, O 49%; stretches B–O"}, {"frequency_cm-1": 976, "symmetry": "E", "allowed_in": "Raman and infrared", "gruneisen_parameter": 0.65, "slope_cm-1_per_GPa": 4.5, "kinetic_energy_and_motion": "B 64%, O 35%; stretches B–O"}, {"frequency_cm-1": 999, "symmetry": "A", "allowed_in": "Raman and infrared", "gruneisen_parameter": 0.79, "slope_cm-1_per_GPa": 5.6, "kinetic_energy_and_motion": "B 68%, O 32%; stretches B–O"}, {"frequency_cm-1": 1100, "symmetry": "E", "allowed_in": "Raman and infrared", "gruneisen_parameter": 0.59, "slope_cm-1_per_GPa": 4.6, "kinetic_energy_and_motion": "B 55%, O 44%; stretches B–O"}], "bulk_modulus_GPa": 142, "percent_change_of_axes_for_1_percent_of_volume": {"a": 0.38, "c": 0.24}}, "structure": {"cell": {"a": 7.016, "c": 6.866}, "sites": [["La", "3a", 0.0017, 0.412, 0], ["Ge", "3a", 0.4207, 0.006, 0.167], ["B", "3a", 0.0144, 0.8992, 0.9736], ["O", "3a", 0.0137, 0.0571, 0.11], ["O", "3a", 0.1394, 0.6126, 0.6728], ["O", "3a", 0.1549, 0.3479, 0.3452], ["O", "3a", 0.3266, 0.1419, 0.3257], ["O", "3a", 0.5478, 0.3897, 0.6564]], "relaxed_in": "r²SCAN", "starting_structure": "a measured one from the Crystallography Open Database"}, "ground_state": {"method": "r²SCAN", "program": "dft", "energy_above_hull_meV_per_atom": 0, "magnetic_order": "none"}, "notes_on_the_results": {"notes": ["A separate calculation of its harmonic spectrum, by frozen waves, found no imaginary mode at its own wavevectors."]}, "run_times": {"this_property": ["r²SCAN relaxation in a fixed cell, 5 runs (24 atoms, 150 k-points): from 23 s (4 steps) to 38 s (6 steps) on 16 vCPUs (AMD EPYC), summing to 2.5 min.", "r²SCAN DFPT Γ-point phonons with their ground state, 3 runs (24 atoms, 4×4×4 k-mesh): 55 to 63 s each on 16 vCPUs (AMD EPYC), summing to 2.9 min.", "Together these used 86 vCPU-minutes."]}}